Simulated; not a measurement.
{"title": "On ZnF₂(110) with one added ZnF₂ unit, HCl hands one Cl to one Zn atom, and leaves with one of the surface's halogen atoms", "sort": "barrier of a ligand exchange", "process": "A model of a step in thermal atomic layer etching. Materials and reagents are varied systematically, so this pair needn't be a known or workable etch.", "equation": "F* + HCl → Cl* + HF", "notation": "A star marks what is bound to the surface. Each gas is the one written molecule, though some would condense or form dimers, as those of Al and Ga do strongly.", "surface": "ZnF₂(110) with one added ZnF₂ unit. The reacting atom is the added Zn. It starts with 5 F as neighbours, of which no F is terminal. Only paths that hand the ligand to that atom were searched.", "series": [{"series": "On fluorides and fluorinated surfaces, HCl hands one Cl to a metal atom, and leaves with one of the surface's halogen atoms", "what_changes": "the surface", "here": "ZnF₂(110) with one added ZnF₂ unit"}, {"series": "On surfaces of ZnF₂, HCl hands one Cl to a metal atom, and leaves with one of the surface's halogen atoms", "what_changes": "the face or the site", "here": "ZnF₂(110) with one added ZnF₂ unit"}, {"series": "On ZnF₂(110) with one added ZnF₂ unit, a reagent hands one Cl to one Zn atom, and leaves with one of the surface's halogen atoms", "what_changes": "the reagent", "here": "HCl"}, {"series": "On ZnF₂(110) with one added ZnF₂ unit, HL hands one L to one Zn atom, and leaves with one of the surface's halogen atoms", "what_changes": "the ligand L", "here": "Cl"}], "method": {"slab": "The slab was cut from the crystal, at r²SCAN+rVV10's lattice, as a stoichiometric and nonpolar one whose ending the learned potential PET-MAD chose. Both its sides were relaxed in r²SCAN+rVV10 before its lowest atoms were held. One formula unit was then put on top, in the lowest place that the potential found, as a model of a rough surface. For this record DFT relaxed all but the 40 held atoms of the slab's 147 (Zn₄₉F₉₈), in a periodic cell of 13.24 by 14.13 Å at 62° (1.65 nm²) that is 25 Å high.", "dft": "Plane-wave PAW DFT, with a cutoff of 570 eV (around which the plane waves fade out), the Γ point alone, Gaussian smearing of 0.02 eV and a dipole correction. Each gas is one molecule in a box, at the same cutoff. Structures were converged on r²SCAN+rVV10's own forces, to 0.03 eV/Å unless a doubt says otherwise, by our optimiser, in which a learned potential only chooses the next point. Each energy is then a single point with a search for lower electronic states, magnetic ones included. The values in HSE06-D3(BJ), rev-vdW-DF2, RPBE and ωB97M-V are such single points on r²SCAN+rVV10's structures, and not those methods' own minima or saddles. RPBE has no dispersion term, so can put a state that dispersion binds, as it does a large adsorbed molecule, far too high.", "search": "Paths were searched with the potential PET-MAD (PET-MAD-S 1.6, learned from r²SCAN without spin), with D3(BJ) added. From 16 choices of reacting atoms it relaxed 190 poses with the bonds half made, tried to climb from 22 of them to saddles, and drove the bonds from 20 other starts, and found 26 paths, repeats included. The choices were of these sorts: H goes to a bridging F of the same Zn atom; H goes to a bridging F that isn't bonded to that Zn atom. 3 of the lowest paths were then tried in DFT. The record gives one that runs downhill from the gas if there is one, and otherwise the lowest, preferring those without side reactions. Each saddle has a negative curvature in DFT, and was followed down on both sides. A lower path, or another reaction altogether, may exist. Any barrier between the gas and the path's start wasn't searched for in DFT. Where a path's products lie above its saddle, it was ranked mostly by their energy in the potential. The potential also searched for deeper bound states, from about 30 starts in which the ligand had already passed.", "zero_point_terms": "They are harmonic, from the vibrations of 13 atoms at and around the reacting bonds, with all the others held.", "warnings": "The optimiser's points go through the program's interface for dynamics, which can warn of a trajectory's energy whenever the search jumps to an unrelated structure. A real change of electronic state at a given structure shows against its single point, and is then listed as a doubt."}, "known_errors": ["This sort missed our check against the temperatures at which chlorosilanes begin to exchange Cl for F on fluoride powders, which tests only an order. Over 14 cases, the path's highest point over the free reagent in r²SCAN+rVV10 put 16 of 22 like pairs (73%) in the measured order, where the mark was 75% and chance gives 50%. No other reagent or sort of surface was tested. Si(CH₃)₄, which doesn't react, lay above SiCl₄ on 5 of the 5 fluorides that have both values, where the mark was 5 of 6. No single step's measured barrier was found.", "A search with twice the effort and another seed led DFT to a highest saddle or a product over 0.1 eV lower in 8 of 28 repeated cases (by up to 1.19 eV), and to another sort of outcome in 3. On bare oxides alone, it found a lower one in 4 of 7. A finer k-mesh changed 14 cases' energies by 0.003 eV on average (0.4% of their mean size), and by at most 0.01.", "Molecules and crystals passed our check of the changes between like cases, against measured or tabulated enthalpies, which include the vibrations that these energies lack. r²SCAN+rVV10's mean errors, with their shares of the enthalpies' mean size, were 0.17 eV (5%) for 19 sublimations of halides, 0.10 eV (9%) for 13 gaseous dimers and adducts, 0.31 eV (33%) for 9 gas reactions that each exchange two to four F for Cl (half of it from InF₃ alone) and 0.33 eV (35%) for 4 reactions that form gaseous acetylacetonates. In the first two groups its values mostly lie above the enthalpies. On r²SCAN+rVV10's structures the four shares were 4, 8, 50 and 52% in HSE06-D3(BJ); 11, 10, 39 and 46% in rev-vdW-DF2; 43, 42, 41 and 53% in RPBE; 4, 5, 35 and 24% in ωB97M-V.", "Energies are electronic ones, extrapolated to no smearing, with no zero-point, thermal or entropy terms and no spin–orbit coupling. They hold for this slab and coverage, and the slab's size wasn't varied for this case."], "doubts": ["Some of these results are doubtful; see the notes after them."], "reacting_bonds": {"site_and_mechanism": "H goes to a bridging F of the same Zn atom", "bonds_to_form": ["Cl149–Zn145", "H148–F147"], "bonds_to_break": ["H148–Cl149"], "bonds_free_to_break_or_stay": ["F147–Zn44", "F147–Zn145"]}, "outcome": "One saddle was found on the path. This path's largest rise is from the path's end to the products apart. Off this path, a larger rise is the leaving molecule's desorption (with any later settling of the surface), after the exchange, from the most strongly bound state that a separate search found.", "values": [{"quantity": "barrier", "definition": "The energy of the saddle less that of the path's start.", "eV": {"r²SCAN+rVV10": 0.03, "HSE06-D3(BJ)": 0.02, "rev-vdW-DF2": 0.02, "RPBE": 0.02, "ωB97M-V": 0.1}, "agreement": "The slab's 4 methods with dispersion span 0.08 eV.", "zero_point_term_to_add_eV": {"r²SCAN+rVV10": -0.04}}, {"quantity": "saddle's energy from the gas", "definition": "The energy of the saddle less that of the reactants apart. It's negative where the saddle lies below the gas's level.", "eV": {"r²SCAN+rVV10": -0.65, "HSE06-D3(BJ)": -0.59, "rev-vdW-DF2": -0.57, "RPBE": -0.3, "ωB97M-V": -0.5}, "agreement": "The slab's 4 methods with dispersion agree on the sign, and span 0.15 eV, or 23% of r²SCAN+rVV10's value. RPBE, without dispersion, has the same sign as r²SCAN+rVV10.", "zero_point_term_to_add_eV": {"r²SCAN+rVV10": 0.01}}, {"quantity": "reverse barrier", "definition": "The energy of the saddle less that of the path's end.", "eV": {"r²SCAN+rVV10": 0.26, "HSE06-D3(BJ)": 0.39, "rev-vdW-DF2": 0.32, "RPBE": 0.44, "ωB97M-V": 0.34}, "agreement": "The slab's 4 methods with dispersion span 0.13 eV, or 50% of r²SCAN+rVV10's value.", "zero_point_term_to_add_eV": {"r²SCAN+rVV10": -0.08}}, {"quantity": "largest rise", "definition": "Each method's own largest rise from one state to a later one, between the reactants and the products, among the path's states that it calculated. In r²SCAN+rVV10 it's from the path's end to the products apart.", "eV": {"r²SCAN+rVV10": 0.95, "HSE06-D3(BJ)": 0.72, "rev-vdW-DF2": 0.67, "RPBE": 0.16, "ωB97M-V": 0.76}, "agreement": "The slab's 4 methods with dispersion span 0.28 eV, or 29% of r²SCAN+rVV10's value.", "zero_point_term_to_add_eV": {"r²SCAN+rVV10": -0.05}}, {"quantity": "adsorption energy", "definition": "The energy of the path's start less that of the reactants apart. It's negative where the gas binds, before it reacts. Only places near the reacting sites were searched.", "eV": {"r²SCAN+rVV10": -0.69, "HSE06-D3(BJ)": -0.61, "rev-vdW-DF2": -0.59, "RPBE": -0.33, "ωB97M-V": -0.6}, "agreement": "The slab's 4 methods with dispersion agree on the sign, and span 0.10 eV, or 14% of r²SCAN+rVV10's value. RPBE, without dispersion, has the same sign as r²SCAN+rVV10.", "zero_point_term_to_add_eV": {"r²SCAN+rVV10": 0.05}}, {"quantity": "reaction energy", "definition": "The energy of the products apart less that of the reactants apart. It's negative where the step releases energy. The surface after was relaxed from this path's end, and may not be in its lowest form.", "eV": {"r²SCAN+rVV10": 0.03, "HSE06-D3(BJ)": -0.25, "rev-vdW-DF2": -0.21, "RPBE": -0.59, "ωB97M-V": -0.08}, "agreement": "The slab's 4 methods with dispersion lie on both sides of zero, and span 0.28 eV.", "zero_point_term_to_add_eV": {"r²SCAN+rVV10": 0.03}}, {"quantity": "reaction energy before anything leaves", "definition": "The energy of the path's end less that of the reactants apart.", "eV": {"r²SCAN+rVV10": -0.92, "HSE06-D3(BJ)": -0.98, "rev-vdW-DF2": -0.89, "RPBE": -0.75, "ωB97M-V": -0.84}, "agreement": "The slab's 4 methods with dispersion agree on the sign, and span 0.14 eV, or 15% of r²SCAN+rVV10's value. RPBE, without dispersion, has the same sign as r²SCAN+rVV10.", "zero_point_term_to_add_eV": {"r²SCAN+rVV10": 0.09}}, {"quantity": "desorption energy of what leaves", "definition": "The energy of the products apart less that of the path's end. It includes the surface's relaxation afterwards, and no barrier to it was searched for.", "eV": {"r²SCAN+rVV10": 0.95, "HSE06-D3(BJ)": 0.72, "rev-vdW-DF2": 0.67, "RPBE": 0.16, "ωB97M-V": 0.76}, "agreement": "The slab's 4 methods with dispersion agree on the sign, and span 0.28 eV, or 29% of r²SCAN+rVV10's value. RPBE, without dispersion, has the same sign as r²SCAN+rVV10.", "zero_point_term_to_add_eV": {"r²SCAN+rVV10": -0.05}}, {"quantity": "reaction energy once the surface has settled", "definition": "The same equation's energy, with the surface after in the lowest form that a separate search found for the ligand on that atom. It was relaxed by DFT, at a cutoff of 570 eV throughout, and no path to it was calculated. This record's doubts don't cover that form. r²SCAN+rVV10 chose that product, and in RPBE the path's own is lower.", "eV": {"r²SCAN+rVV10": -0.41, "rev-vdW-DF2": -0.43, "RPBE": -0.33, "HSE06-D3(BJ)": -0.53, "ωB97M-V": -0.42}, "agreement": "The slab's 4 methods with dispersion agree on the sign, and span 0.12 eV, or 29% of r²SCAN+rVV10's value. RPBE, without dispersion, has the same sign as r²SCAN+rVV10."}, {"quantity": "energy of the deepest bound state that a separate search found", "definition": "From the reactants apart. The potential proposed it, and DFT relaxed it. The way into it wasn't calculated. In it the exchange is done, and the molecule that is to leave is still adsorbed. It has the bonds Zn27–F147 2.03, Zn145–Cl149 2.09 and F147–H148 1.01 Å.", "eV": {"r²SCAN+rVV10": -1.11, "HSE06-D3(BJ)": -1.21, "rev-vdW-DF2": -1.17, "RPBE": -1.11, "ωB97M-V": -1.11}, "agreement": "The slab's 4 methods with dispersion agree on the sign, and span 0.10 eV, or 9% of r²SCAN+rVV10's value. RPBE, without dispersion, has the same sign as r²SCAN+rVV10."}, {"quantity": "rise from that state", "definition": "The energy of the leaving gas and the surface after the step, less that state's. It is the leaving molecule's desorption (with any later settling of the surface), after the exchange, from the most strongly bound state that a separate search found. It matters only if the molecule reaches that state. The other values count from the path's own states.", "eV": {"r²SCAN+rVV10": 1.14, "HSE06-D3(BJ)": 0.95, "rev-vdW-DF2": 0.96, "RPBE": 0.52, "ωB97M-V": 1.03}, "agreement": "The slab's 4 methods with dispersion span 0.19 eV, or 17% of r²SCAN+rVV10's value."}], "rate_constants": {"about": "log₁₀ of rates in s⁻¹ over one saddle at one site, by harmonic transition-state theory. Each takes its method's energies, and r²SCAN+rVV10's quantum vibrations of the atoms that the zero-point terms cover, with those under 50 cm⁻¹ raised to that. The spread is that of the methods with dispersion. It isn't the whole error, since tunnelling, other paths, anharmonic motion and the other atoms' entropy are left out. None is given where a barrier is too low for the theory, or from a molecule that the method binds by under 3kT. They haven't been checked against measurements, and aren't rates of growth or etching.", "tables": [{"of": "From the path's start over the saddle. The molecule can desorb instead, so this doesn't rank gases by how readily they react. The products lie above this saddle, so the whole step can be far slower.", "rates": [{"celsius": 150, "log10_per_second": {"r²SCAN+rVV10": null, "HSE06-D3(BJ)": null, "rev-vdW-DF2": null, "RPBE": null, "ωB97M-V": 11.5}}, {"celsius": 250, "log10_per_second": {"r²SCAN+rVV10": null, "HSE06-D3(BJ)": null, "rev-vdW-DF2": null, "RPBE": null, "ωB97M-V": 11.6}}, {"celsius": 350, "log10_per_second": {"r²SCAN+rVV10": null, "HSE06-D3(BJ)": null, "rev-vdW-DF2": null, "RPBE": null, "ωB97M-V": 11.7}}]}, {"of": "Backwards from the path's end over the saddle. The molecule can desorb instead, so this doesn't rank gases by how readily they react.", "rates": [{"celsius": 150, "log10_per_second": {"r²SCAN+rVV10": 9.8, "HSE06-D3(BJ)": 8.3, "rev-vdW-DF2": 9.1, "RPBE": null, "ωB97M-V": 8.9}, "spread_in_decades": 1.5}, {"celsius": 250, "log10_per_second": {"r²SCAN+rVV10": 10.2, "HSE06-D3(BJ)": 9.0, "rev-vdW-DF2": 9.7, "RPBE": null, "ωB97M-V": 9.5}, "spread_in_decades": 1.2}, {"celsius": 350, "log10_per_second": {"r²SCAN+rVV10": 10.5, "HSE06-D3(BJ)": 9.5, "rev-vdW-DF2": 10.0, "RPBE": null, "ωB97M-V": 9.9}, "spread_in_decades": 1.0}]}]}, "notes": ["In the potential, 12 of the 26 paths that were found reached the product with no saddle."], "states": {"about": "All of these are r²SCAN+rVV10's, unless a key names another method. An atom's number is its place in the cell, and a bonded neighbour is any atom within about 1.3 times the sum of the covalent radii, which at a saddle can be a mere contact. Energies count from the surface before the step, with any arriving gas far away. An imaginary wavenumber is from DFT's curvature along a direction that the optimiser's model gave, so its size is a lower limit. Stiff vibrations are the harmonic ones above 1300 cm⁻¹, of the atoms around the reacting bonds alone. A slab's gap and edges are those of the whole thin slab at its k-points, surface states and underside included, so they aren't the material's own. Where a molecule has no bound empty level, its LUMO is a state of its box. The dipole is the whole cell's, and is positive where its positive end is on top.", "in_order": [{"state": "the surface before the step", "is": "a minimum", "lengths_Å": {"F147–Zn44": 1.94, "F147–Zn145": 1.9}, "bonded_neighbours_Å": {"Zn44": "F147 1.94, F123 2.00, F126 2.01, F91 2.03, F103 2.08, F100 2.18", "Zn145": "F146 1.90, F147 1.90, F131 2.05, F130 2.05, F100 2.15", "F147": "Zn145 1.90, Zn44 1.94"}, "bader_charges_e": {"Zn44": 1.52, "Zn145": 1.5, "F147": -0.74}, "gap_eV": {"r²SCAN+rVV10": 3.8, "HSE06-D3(BJ)": 5.57}, "band_edges_from_the_vacuum_eV": {"r²SCAN+rVV10": {"highest_filled": -8.2, "lowest_empty": -4.39}, "HSE06-D3(BJ)": {"highest_filled": -9.48, "lowest_empty": -3.91}}, "dipole_e_Å": 0.12}, {"state": "the arriving gas", "is": "a molecule of HCl", "lengths_Å": {"H148–Cl149": 1.28}, "stiff_vibrations_per_cm": [2969], "bonded_neighbours_Å": {"H148": "Cl149 1.28", "Cl149": "H148 1.28"}, "bader_charges_e": {"H148": 0.29, "Cl149": -0.29}, "homo_lumo_gap_eV": {"r²SCAN+rVV10": 7.77, "HSE06-D3(BJ)": 8.29}}, {"state": "the path's start", "is": "a minimum", "energy_eV": -0.69, "lengths_Å": {"Cl149–Zn145": 2.42, "H148–F147": 1.96, "H148–Cl149": 1.3, "F147–Zn44": 1.94, "F147–Zn145": 1.98}, "stiff_vibrations_per_cm": [2709], "bonded_neighbours_Å": {"Zn44": "F147 1.94, F123 2.00, F126 2.02, F91 2.03, F103 2.08, F100 2.14", "Zn145": "F146 1.91, F147 1.98, F130 2.05, F131 2.10, F100 2.24, Cl149 2.42", "F147": "Zn44 1.94, Zn145 1.98", "H148": "Cl149 1.30", "Cl149": "H148 1.30, Zn145 2.42"}, "bader_charges_e": {"Zn44": 1.53, "Zn145": 1.46, "F147": -0.76, "H148": 0.39, "Cl149": -0.3, "sum over the atoms from the gas": 0.09}, "gap_eV": {"r²SCAN+rVV10": 3.81, "HSE06-D3(BJ)": 5.58}, "dipole_e_Å": 0.4}, {"state": "the saddle", "is": "a saddle", "energy_eV": -0.65, "lengths_Å": {"Cl149–Zn145": 2.33, "H148–F147": 1.38, "H148–Cl149": 1.41, "F147–Zn44": 1.97, "F147–Zn145": 2.16}, "angles_deg": {"H148–Cl149–Zn145": 66, "F147–Zn145–Cl149": 73, "Cl149–H148–F147": 148, "Zn44–F147–H148": 171, "Zn145–F147–H148": 73}, "imaginary_wavenumber_per_cm": 183, "stiff_vibrations_per_cm": [1676], "bonded_neighbours_Å": {"Zn44": "F147 1.97, F123 2.00, F126 2.02, F91 2.02, F103 2.07, F100 2.11", "Zn145": "F146 1.91, F130 2.03, F131 2.09, F147 2.16, F100 2.29, Cl149 2.33", "F147": "Zn44 1.97, Zn145 2.16", "H148": "Cl149 1.41", "Cl149": "H148 1.41, Zn145 2.33"}, "bader_charges_e": {"Zn44": 1.53, "Zn145": 1.45, "F147": -0.75, "H148": 0.51, "Cl149": -0.45}, "gap_eV": {"r²SCAN+rVV10": 3.81, "HSE06-D3(BJ)": 5.58}, "dipole_e_Å": 0.13}, {"state": "the path's end", "is": "a minimum", "energy_eV": -0.92, "lengths_Å": {"Cl149–Zn145": 2.15, "H148–F147": 0.99, "H148–Cl149": 1.85, "F147–Zn44": 2.08, "F147–Zn145": 3.03}, "stiff_vibrations_per_cm": [2770], "bonded_neighbours_Å": {"Zn44": "F123 1.98, F91 2.02, F126 2.02, F103 2.04, F100 2.05, F147 2.08", "Zn145": "F146 1.91, F130 1.95, F131 2.21, Cl149 2.15", "F147": "H148 0.99, Zn44 2.08", "H148": "F147 0.99", "Cl149": "Zn145 2.15"}, "bader_charges_e": {"Zn44": 1.54, "Zn145": 1.38, "F147": -0.76, "H148": 0.7, "Cl149": -0.57}, "gap_eV": {"r²SCAN+rVV10": 3.72, "HSE06-D3(BJ)": 4.89}, "dipole_e_Å": -0.11}, {"state": "the surface after the step", "is": "a minimum", "lengths_Å": {"Cl149–Zn145": 2.09}, "bonded_neighbours_Å": {"Zn44": "F123 1.95, F91 1.96, F103 1.99, F100 2.00, F126 2.01", "Zn145": "F146 1.89, F130 2.01, F131 2.23, Cl149 2.09", "Cl149": "Zn145 2.09"}, "bader_charges_e": {"Zn44": 1.52, "Zn145": 1.33, "Cl149": -0.59}, "gap_eV": {"r²SCAN+rVV10": 2.72, "HSE06-D3(BJ)": 3.86}, "band_edges_from_the_vacuum_eV": {"r²SCAN+rVV10": {"highest_filled": -7.77, "lowest_empty": -5.05}, "HSE06-D3(BJ)": {"highest_filled": -8.45, "lowest_empty": -4.59}}, "dipole_e_Å": -0.48, "other_bonds_since_the_reactants": "F100–Zn145 parted"}, {"state": "the leaving gas", "is": "a molecule of HF", "lengths_Å": {"H148–F147": 0.92}, "stiff_vibrations_per_cm": [4093], "bonded_neighbours_Å": {"F147": "H148 0.92", "H148": "F147 0.92"}, "bader_charges_e": {"F147": -0.72, "H148": 0.72}, "homo_lumo_gap_eV": {"r²SCAN+rVV10": 9.74, "HSE06-D3(BJ)": 10.74}}]}, "structures": {"about": "Positions in Å of the reacting groups and the atoms that hold them, with the vacuum along +z. The minima and saddles are r²SCAN+rVV10's. The slab is periodic in its plane, so two bonded atoms may be printed a cell apart.", "the path's start": "Zn44 9.94 9.40 13.94; F91 9.86 9.40 11.91; F100 11.34 7.81 13.66; F103 11.26 10.99 13.76; F123 8.73 7.81 13.87; F126 8.74 11.02 14.06; F130 13.14 6.44 15.11; F131 13.13 9.17 15.09; Zn145 11.76 7.76 15.86; F146 10.45 6.37 15.79; F147 10.44 9.24 15.81; H148 11.05 9.25 17.67; Cl149 11.94 8.44 18.17", "the saddle": "Zn44 9.94 9.40 13.93; F91 9.86 9.40 11.90; F100 11.33 7.83 13.70; F103 11.26 10.98 13.77; F123 8.73 7.82 13.89; F126 8.74 11.01 14.05; F130 13.17 6.42 15.11; F131 13.11 9.16 15.10; Zn145 11.83 7.72 15.93; F146 10.46 6.40 15.80; F147 10.37 9.30 15.85; H148 10.87 9.26 17.13; Cl149 11.75 8.67 18.05", "the path's end": "Zn44 9.93 9.39 13.91; F91 9.87 9.39 11.89; F100 11.30 7.87 13.77; F103 11.23 10.96 13.86; F123 8.72 7.82 13.91; F126 8.71 11.00 13.93; F130 13.22 6.38 15.14; F131 13.10 9.15 15.10; Zn145 12.02 7.53 16.14; F146 10.48 6.43 15.81; F147 9.85 9.64 15.97; H148 10.44 9.39 16.72; Cl149 11.69 8.71 17.92", "the deeper bound state": "Zn27 16.64 9.36 13.92; Zn44 10.00 9.36 13.75; F91 9.78 9.41 11.81; F100 11.30 7.88 13.47; F103 11.22 10.92 13.91; F123 8.74 7.89 14.02; F126 8.75 10.91 14.11; F130 13.21 6.35 15.08; F131 12.99 9.13 15.11; Zn145 12.28 7.51 16.44; F146 10.61 6.89 15.78; F147 17.38 9.34 15.81; H148 18.38 9.35 15.64; Cl149 13.00 8.01 18.34"}, "notes_on_the_results": {"doubts": ["This path leaves the surface 0.44 eV above its lowest form, so its reaction energy, and any rise to its products, overstate what the exchange has to cost."]}, "run_times": ["search for a molecule's low forms with the learned potential OrbMol-v2, 2 runs (2 atoms): 9 to 16 s each on 8 vCPUs (AMD EPYC).", "search for the step's paths with the learned potential PET-MAD and D3(BJ) (149 atoms): 4,006 s on 16 vCPUs (AMD EPYC).", "r²SCAN+rVV10 relaxation, with the learned potential PET-MAD choosing the steps, 13 runs (147 to 149 atoms): 53 to 334 s each on 16 vCPUs (AMD EPYC, AMD EPYC 9755, Intel Xeon, Intel Xeon 6975P-C, Intel Xeon Platinum 8488C).", "r²SCAN+rVV10 single point, with a search for lower electronic states, 16 runs (147 to 149 atoms): 62 to 305 s each on 16 vCPUs (AMD EPYC, AMD EPYC 9755, Intel Xeon, Intel Xeon 6975P-C, Intel Xeon Platinum 8488C).", "r²SCAN+rVV10 relaxation of a molecule in the DFT code, with the learned potential PET-MAD choosing the steps, 3 runs (2 atoms): 9 to 17 s each on 8 vCPUs (AMD EPYC, AMD EPYC 9755).", "r²SCAN+rVV10 single point of a molecule in the DFT code, with a search for lower electronic states, 5 runs (2 atoms): 14 to 37 s each on 8 vCPUs (AMD EPYC, AMD EPYC 9755).", "r²SCAN+rVV10 search for saddles and their ends in the DFT code, with the learned potential PET-MAD choosing the steps (149 atoms): 1,039 s on 16 vCPUs (AMD EPYC).", "rev-vdW-DF2 single point of a molecule in the DFT code, with a search for lower electronic states, 4 runs (2 atoms): 14 to 21 s each on 8 vCPUs (AMD EPYC).", "RPBE single point of a molecule in the DFT code, with a search for lower electronic states, 4 runs (2 atoms): 8 to 9 s each on 8 vCPUs (AMD EPYC).", "HSE06-D3(BJ) single point of a molecule in the DFT code, with a search for lower electronic states, 4 runs (2 atoms): 13 to 19 s each on 8 vCPUs (AMD EPYC).", "ωB97M-V single point of a molecule in the DFT code, with a search for lower electronic states, 4 runs (2 atoms): 36 to 66 s each on 8 vCPUs (AMD EPYC).", "rev-vdW-DF2 single point, with a search for lower electronic states, 4 runs (147 to 149 atoms): 41 to 188 s each on 16 vCPUs (AMD EPYC, Intel Xeon, Intel Xeon Platinum 8488C).", "RPBE single point, with a search for lower electronic states, 4 runs (147 to 149 atoms): 43 to 112 s each on 16 vCPUs (AMD EPYC, Intel Xeon, Intel Xeon 6975P-C).", "HSE06-D3(BJ) single point, with a search for lower electronic states, 2 runs (147 to 149 atoms): 15 to 24 s each on one H100.", "ωB97M-V single point, with a search for lower electronic states, 2 runs (147 to 149 atoms): 35 to 44 s each on one H100.", "rev-vdW-DF2 single points on 4 structures in the DFT code, with a search for lower electronic states (149 atoms): 377 s on 16 vCPUs (Intel Xeon).", "RPBE single points on 4 structures in the DFT code, with a search for lower electronic states (149 atoms): 205 s on 16 vCPUs (AMD EPYC).", "HSE06-D3(BJ) single points on 4 structures in the DFT code, with a search for lower electronic states (149 atoms): 66 s on one H100.", "ωB97M-V single points on 4 structures in the DFT code, with a search for lower electronic states (149 atoms): 175 s on one H100.", "r²SCAN+rVV10 force constants by finite differences in the DFT code, 5 runs (147 to 149 atoms): 601 to 1,611 s each on 16 vCPUs (AMD EPYC, AMD EPYC 9755, Intel Xeon 6975P-C).", "r²SCAN+rVV10 force constants by finite differences in the DFT code, 2 runs (2 atoms): 25 to 41 s each on 8 vCPUs (AMD EPYC).", "search for bound states with the learned potential PET-MAD and D3(BJ) (149 atoms): 318 s on 16 vCPUs (Intel Xeon).", "HSE06-D3(BJ) single point, with a search for lower electronic states, 2 runs (147 atoms): 349 to 381 s each on 16 vCPUs (AMD EPYC, Intel Xeon).", "ωB97M-V single point, with a search for lower electronic states, 2 runs (147 atoms): 1,938 to 2,046 s each on 16 vCPUs (AMD EPYC, Intel Xeon).", "search for low forms with the learned potential PET-MAD and D3(BJ) (147 atoms): 1,484 s on 16 vCPUs (AMD EPYC).", "r²SCAN+rVV10 relaxation of a molecule in the DFT code, with the learned potential OrbMol-v2 choosing the steps, 2 runs (2 atoms): 12 to 13 s each on 16 vCPUs (AMD EPYC)."]}